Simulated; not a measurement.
{"formula": "GdLuCu2O2Te2", "space_group": "P4mm", "property": "magnetic ground state among collinear orders", "method": {"name": "r²SCAN", "program": "our DFT code", "known_error": "On compounds whose moments are Gd's in our tests, it told rightly whether a magnet has a net moment or is an antiferromagnet in 74 of 88, and gave a net moment to 14 of the 68 antiferromagnets. Its competing phases and elements may have used any of our builds. Put on one zero, their energies agreed within 0.13 meV per atom in nine of ten, but about one magnetic run in fifty ended in another state."}, "notes": ["The moments are spins alone, and a site's is that within a sphere whose radius is about 0.4 of its atom's shortest bond.", "The values with spin–orbit coupling rest on a further run, with no atom moved and the spins started along c. All the others leave it out.", "The gap in r²SCAN is typically 20 to 30% too narrow, by our tests.", "With spin–orbit coupling a gap in r²SCAN is usually too narrow, so it needn't be nearer the real one than the gap without."], "caution": "Some of these results are doubtful; see the notes after them.", "values": {"magnetic_order": "antiferromagnetic", "kind_of_order_is_decided_in_this_method": true, "net_moment_μB_per_formula_unit": 0.0, "site_moments_μB": {"Gd": [6.85, -6.85]}, "with_spin_orbit": {"sizes_of_spin_moments_μB": {"Gd": 6.83}}, "without_it_on_the_same_k_points": {"sizes_of_spin_moments_μB": {"Gd": 6.85}}, "list_of_orders": [{"order": "the ground state's order (spins opposed in all of the Gd–Gd pairs at 3.97 Å and none at 9.39 Å)", "energy_meV_per_magnetic_atom": -2.3}, {"order": "spins opposed in all of the Gd–Gd pairs at 3.97 Å and all at 9.39 Å", "energy_meV_per_magnetic_atom": -2.2}, {"order": "spins opposed in half of the Gd–Gd pairs at 3.97 Å and all at 9.39 Å", "energy_meV_per_magnetic_atom": -1.2}, {"order": "spins opposed in half of the Gd–Gd pairs at 3.97 Å and none at 9.39 Å", "energy_meV_per_magnetic_atom": -1.1}, {"order": "parallel spins", "energy_meV_per_magnetic_atom": 0}]}, "structure": {"cell": {"a": 3.966, "c": 9.39}, "sites": [["Gd", "1a", 0, 0, 0], ["Lu", "1b", 0.5, 0.5, 0.2291], ["Cu", "2c", 0.5, 0, 0.6164], ["O", "2c", 0.5, 0, 0.1224], ["Te", "1a", 0, 0, 0.4299], ["Te", "1b", 0.5, 0.5, 0.8033]], "relaxed_in": "r²SCAN", "starting_structure": "a calculated one from the Open Quantum Materials Database"}, "ground_state": {"method": "r²SCAN", "program": "our DFT code", "energy_above_hull_meV_per_atom": 52}, "repeats": [{"of": "relaxation and ground state", "report": ["VASP relaxed GdLuCu₂O₂Te₂ again in r²SCAN, from our DFT code's structure but with its own starting spins, with VASP's own PAW files and energies of the elements. Our DFT code's values are in brackets.", "It has space group P4mm, with a = 3.971 Å (3.966 Å), c = 9.390 Å (9.390 Å), and no atom shifted by more than 0.006 Å within the cell.", "Formation energy: −1.962 eV per atom (−1.962).", "Volume: 18.51 Å³ per atom (18.46).", "Gap: 1.39 eV (1.55).", "Net moment: 7.00 μB per formula unit (0.00).", "Largest site moment: 6.85 μB (6.85).", "Magnetism: undecided, since the lowest states are too close to rank with confidence. One has opposed spins and no net moment, and the results here are for another, which is ferromagnetic, with a net moment of 7.00 μB per formula unit (μ₀M = 0.551 T). The moments within atomic spheres, whose radii are about 0.4 of each atom's shortest bond and so grow with it, are Gd 6.85 μB.", "No state is clearly lower than this one, of those found from six collinear starts. On the structure relaxed from parallel spins, rougher runs with fewer k-points give the states these energies in meV per Gd, by the share of Gd–Gd pairs that are opposed: all at 3.97 Å and none at 9.39 Å, −2.9; all at 3.97 Å and all at 9.39 Å, −2.1; half at 3.97 Å and none at 9.39 Å, −1.3; half at 3.97 Å and all at 9.39 Å, −0.5; parallel, 0. With the full k-points, and relaxed only where that promised a gain, the best other state lies 2.4 meV per Gd lower. That is within these runs' error, and here parallel spins are shown. The list leaves out further states, from −0.3 up."], "run_times": {"this_calculation": ["VASP, r²SCAN single point, 11 runs (spin-polarised): from 3.1 min (8 atoms, 32 k-points, light settings) to 17 min (8 atoms, 128 k-points) on 4 vCPUs, summing to 96 min.", "VASP, r²SCAN single point (16 atoms, 64 k-points, spin-polarised): 12 min on 16 vCPUs (AMD EPYC).", "The learned potential PET-OMat, finite-difference Hessian to precondition DFT's relaxation (8 atoms): 10 s on 4 vCPUs (AMD EPYC).", "VASP, r²SCAN relaxation (8 atoms, 32 k-points, spin-polarised, 6 steps): 12 min on 16 vCPUs (Intel Xeon).", "VASP, r²SCAN single point with band energies (8 atoms, 128 k-points, bands at 99 k-points, spin-polarised): 8.5 min on 16 vCPUs (AMD EPYC).", "Together these used 15 vCPU-hours."]}}], "notes_on_the_results": {"notes": ["By their coarse meshes of k-points, the list's energies can be several meV off.", "Spins are opposed in all of the Gd–Gd pairs at 3.97 Å and in none at 5.61 Å. The spins form alternating (110) layers, 2.8 Å apart.", "This is the lowest state found from six collinear starts. The list's distances and energies, per Gd, are from rougher runs with fewer k-points, on the structure relaxed from parallel spins. With the full k-points, and relaxed only where that promised a gain, this state lies 2.3 meV per Gd below parallel spins. Relaxing this order promised next to no gain, so its structure is the one to which the parallel start relaxed. The list leaves out further states, from 0.0 up."]}}